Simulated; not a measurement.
{"formula": "SmAsO4", "space_group": "I4_1/a", "property": "electronic permittivity and Born charges", "method": {"name": "HSE06 perturbation theory, with the ions held, on the structure from r²SCAN", "program": "our DFT code", "known_error": "In our tests of HSE06 on 19 crystals without moments, the electronic permittivity was typically 2% from the measured one, and at worst 35% too low, but no tested crystal had 4f in the core."}, "notes": ["The indices and the reflectance, at normal incidence, hold well below the gap and above the vibrations, and the polarisability is by Clausius and Mossotti's relation. A single permittivity is a mean over directions, and the single index and the reflectance follow from the mean electronic permittivity. The principal indices are listed lowest first, and the birefringence is their spread.", "Tensors have x along a and y in the plane of a and b, and a Born tensor is that of the atom at its site's listed position, with a row for each direction of the field.", "The structure's stability wasn't tested in HSE06.", "The remaining notes are on the crystal's structure and ground state.", "Sm is calculated as trivalent, with its 4f electrons held in the core, so their moment and levels are left out. Its PAW file is pslibrary's, regenerated with an added f projector that was set by agreement with VASP.", "Sm's empty 4f level may really lie below the conduction band, and narrow the gap.", "The gap in r²SCAN is usually too narrow, unless a real 4f level lies inside it."], "structure": {"origin_choice": 2, "cell": {"a": 5.071, "c": 11.456}, "sites": [["Sm", "4a", 0, 0.25, 0.125], ["As", "4b", 0, 0.25, 0.625], ["O", "16f", 0.1395, 0.0023, 0.703]], "relaxed_in": "r²SCAN", "starting_structure": "a calculated one from the Materials Project"}, "values": {"electronic_permittivity": 3.55, "refractive_index": 1.89, "principal_refractive_indices": [1.866, 1.895, 1.895], "birefringence": 0.029, "reflectance_below_the_gap": 0.094, "electronic_polarisability_Å3_per_formula_unit": 8.09, "electronic_permittivity_tensor": [[3.59, 0, 0], [0, 3.59, 0], [0, 0, 3.48]], "born_charges_e": [{"site": "Sm", "mean": 4.12, "tensor": [[4.14, -0.05, 0], [0.05, 4.14, 0], [0, 0, 4.09]]}, {"site": "As", "mean": 3.92, "tensor": [[4.03, 0.09, 0], [-0.09, 4.03, 0], [0, 0, 3.7]]}, {"site": "O", "mean": -2.01, "tensor": [[-1.88, 0.49, 0.01], [0.51, -2.2, 0.48], [-0.04, 0.52, -1.95]]}]}, "ground_state": {"method": "r²SCAN", "program": "our DFT code", "energy_above_hull_meV_per_atom": 0, "magnetic_order_without_4f_moments": "none"}, "notes_on_the_results": {"notes": ["The field's first k-mesh was too coarse, so HSE06's response is from a finer one."]}, "run_times": {"this_property": ["Our DFT code, HSE06 single point (12 atoms, 16 k-points): 18 s on 16 vCPUs (AMD EPYC).", "Our DFT code, HSE06 DFPT permittivity and Born charges with their ground state, 2 runs (12 atoms): 2.8 min (16 k-points) and 5.8 min (75 k-points) on 16 vCPUs.", "Together these used 2.4 vCPU-hours."]}}